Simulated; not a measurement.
{"material": "amorphous Al₇₈Hf₂₂ oxide", "nominal_atomic_percent": {"Al": 29.89, "Hf": 8.43, "O": 61.69}, "how_its_cells_were_made": "The learned potential PET-MAD-S 1.6 cooled 6 melts of about 100 atoms (starting temperature 3700 to 4200 K) at 81 to 93 K/ps, with its pressure corrected to DFT's, to 45% of their starting temperature, and then to 300 K in a few ps. VASP, in r²SCAN+rVV10 without spin, then relaxed each glass's atoms and volume at 0 K. Springs kept the hot anions from pairing. So fast a quench leaves more disorder than a real glass has, and the composition may really crystallise or unmix.", "cell": "Number 1 of 6. One cell's values scatter about the glass's.", "atoms_in_the_cell": {"Al": 30, "Hf": 8, "O": 61}, "structure": {"method": "A learned potential's quench, last relaxed in r²SCAN+rVV10 by our DFT code.", "cubic_cell_side_angstrom": 10.269, "positions_angstrom": {"Al": [[1.74, 5.72, 2.09], [6.29, 10.08, 2.37], [8.86, 6.33, 2.15], [0.16, 7.58, 4.36], [2.9, 8.22, 3.64], [1.06, 9.3, 6.66], [7.43, 2.26, 8.27], [2.27, 7.05, 7.07], [3.84, 5.62, 4.43], [6.25, 1.96, 0.67], [9.03, 9.97, 5.66], [0.78, 1.73, 8.08], [0.04, 9.15, 1.71], [5.91, 3.38, 5.54], [9.39, 1.42, 10.11], [6.72, 0.73, 5.47], [3.52, 0.01, 1.37], [4.96, 7.67, 1.17], [5.04, 7.95, 6.11], [8.07, 8.62, 0.26], [1.5, 3.61, 4.65], [7.1, 5.23, 7.09], [7.26, 7.92, 4.3], [3.97, 4.63, 0.52], [1.37, 0.71, 3.95], [8.37, 4.32, 9.88], [8.9, 4.72, 4.71], [0.07, 4.75, 7.42], [4.94, 6.51, 8.67], [1.78, 9.75, 9.33]], "Hf": [[8.1, 7.93, 7.6], [8.94, 1.89, 2.97], [3.34, 4.03, 7.5], [5.22, 9.82, 8.88], [0.71, 6.66, 9.76], [6.42, 4.77, 2.46], [3.65, 0.95, 5.9], [1.56, 2.57, 1.59]], "O": [[0.18, 6.0, 1.35], [6.77, 2.11, 6.65], [2.68, 6.43, 3.34], [0.96, 1.09, 9.77], [7.29, 1.23, 2.03], [3.83, 8.68, 2.12], [2.74, 4.75, 5.56], [1.1, 8.33, 3.08], [1.86, 0.4, 7.51], [4.75, 9.56, 6.91], [7.04, 9.0, 9.04], [7.86, 2.56, 10.16], [8.29, 1.06, 4.7], [7.44, 9.76, 6.5], [7.88, 5.3, 1.0], [2.85, 9.79, 4.59], [4.01, 6.97, 7.21], [0.5, 2.42, 3.67], [0.45, 0.09, 5.35], [9.25, 1.71, 8.27], [9.92, 4.84, 9.22], [8.19, 3.81, 3.26], [8.92, 8.42, 4.69], [5.52, 3.54, 1.09], [1.94, 4.14, 2.87], [6.68, 7.36, 5.9], [0.05, 4.2, 5.63], [9.9, 2.58, 1.15], [1.37, 7.71, 5.71], [5.08, 0.72, 1.43], [1.13, 8.66, 0.35], [4.97, 5.94, 1.49], [1.54, 5.76, 7.91], [8.92, 8.04, 1.79], [8.91, 6.02, 6.96], [6.38, 9.48, 4.02], [4.28, 7.4, 4.67], [7.4, 4.44, 5.53], [7.51, 4.05, 8.34], [9.03, 10.09, 0.42], [1.31, 3.3, 7.64], [9.69, 9.1, 7.19], [3.42, 10.15, 9.88], [5.21, 4.52, 6.71], [3.88, 2.19, 7.42], [1.76, 8.31, 8.19], [7.24, 6.53, 3.2], [4.69, 7.88, 9.71], [9.72, 6.05, 3.81], [10.22, 0.28, 2.74], [4.28, 4.96, 9.08], [2.89, 3.24, 0.39], [6.46, 8.65, 1.3], [5.14, 4.45, 4.03], [6.59, 6.5, 8.24], [2.39, 0.9, 2.32], [5.26, 1.67, 4.87], [9.1, 7.52, 9.42], [2.39, 2.09, 4.99], [6.05, 1.32, 9.22], [2.5, 5.89, 0.51]]}}, "density": {"method": "The volume that VASP's r²SCAN+rVV10 gave after the learned potential's quench.", "known_error": "It was 4% from the measured density (root mean square) in 45 oxide glasses and dense films.", "g_per_cm3": 4.93}, "thermal_conductivity": {"method": "Calculated by the harmonic theory of Allen and Feldman, in r²SCAN+rVV10 without spin, by our plane-wave PAW DFT code. That relaxed the cell's atoms again at its volume, to 0.003 eV/Å, and found its force constants by perturbation theory, at 500 eV and Γ. They were interpolated to 4×4×4 wavevectors, with the long-ranged forces of the Born charges. A mode's diffusivity sums its couplings to the others by the heat flux, and we gave that sum's delta function a Gaussian's standard deviation of 1.4 meV, which is four spacings of the lower half of the modes. The modes have Bose–Einstein statistics, and the structure is frozen at every temperature. Anharmonicity, the long free paths of sound waves, any electrons' heat and a film's interfaces are left out.", "known_error": "It usually reads low, and it failed its check on films. For about 55 bulk oxide glasses at room temperature, it gave a median 0.8 of the measured value, and 0.65 to 1.1 for eight in ten. About a quarter of those were measured as diffusivities, which we multiplied by our own heat capacities. For 19 oxide and nitride films the median was 0.8 too, but that range was 0.5 to 1.6, and it predicted the changes between one laboratory's films no better than assuming none. In–Zn and In–Ga–Zn oxides read 0.45 to 0.75, and no oxide of Hf or Zr could be checked. Other temperatures are nearly unchecked, and the cold values can be much lower still, as Si₃N₄'s was at 100 K.", "at_300_k_w_per_m_k": 1.11, "along_x_y_and_z_at_300_k_w_per_m_k": [1.12, 1.13, 1.1], "by_temperature_w_per_m_k": {"100 K": 0.418, "150 K": 0.663, "200 K": 0.858, "250 K": 1.01, "300 K": 1.11, "400 K": 1.26, "500 K": 1.34, "600 K": 1.39}}, "dielectric_response": {"method": "Perturbation theory in r²SCAN+rVV10 by our DFT code, on a shifted 2×2×2 mesh, with the ions' part from the harmonic modes at Γ. One soft mode can dominate that part in a cell.", "known_error": "These weren't themselves checked against measurements. In 356 oxide cells both constants were a median 2% above those of a method in VASP, whose static constant erred by about 25% against measured oxides. That one was 1.6 to 1.8 times too high for five of nine films with much La or Zr, and only 0.4 to 0.6 of the four highest measured constants, those of Nb₂O₅, SrTa₂O₆, LaLuO₃ and a bismuth borate.", "electronic_dielectric_constant": 3.24, "static_dielectric_constant": 11.2, "mean_born_charges_e": {"Al": 2.87, "Hf": 4.69, "O": -2.03}}, "run_times": ["r²SCAN+rVV10 relaxation, perturbation theory with a field and Allen–Feldman sums in our DFT code (99 atoms): 357 s on 16 vCPUs (AMD EPYC)."]}